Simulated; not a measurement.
{"formula": "(NO2)IrF6", "space_group": "Cmmm", "property": "effective masses", "method": {"name": "r²SCAN+rVV10 without spin–orbit coupling or phonons, as the bare bands' conductivity masses, averaged over each edge's carriers at 300 K", "program": "The DFT code and BoltzTraP2 26.3.1"}, "notes": ["A carrier's mass is the harmonic mean over directions.", "The distance to the next band is the least at one k-point, among the states within 0.1 eV of the edge.", "Spin–orbit coupling on its heavy atoms can change the masses markedly.", "The moments are held in their order, which a real crystal may have lost at 300 K. Another order, even of nearly the same energy, can halve or double a heavy mass.", "Values are capped at 50 mₑ. A heavier mass is only rough, and the interpolation's noise can make it far too light.", "The remaining notes are on the crystal's structure and ground state.", "Without a U, the gap in r²SCAN+rVV10 of a compound with moments on an open d shell can be several times too narrow.", "The magnetic orders were compared without spin–orbit coupling, which is strong on Ir, and can change which is lowest.", "r²SCAN+rVV10 can choose the wrong magnetic order, or give one to a crystal that really has none."], "caution": "Some of these results are doubtful; see the notes after them.", "values": {"electron_mass_mₑ": 41, "electron_masses_by_direction_mₑ": {"along b": 14, "along a": "over 50", "along c": "over 50"}, "electron_density_of_states_mass_mₑ": 34, "effective_density_of_conduction_states_at_300_K_per_cm3": 5e+21, "distance_to_the_next_conduction_band_of_its_spin_eV": 0.0, "hole_mass_mₑ": "over 50", "hole_masses_by_direction_mₑ": {"along c": 39, "along a": "over 50", "along b": "over 50"}, "hole_density_of_states_mass_mₑ": 28, "effective_density_of_valence_states_at_300_K_per_cm3": 3.6e+21, "distance_to_the_next_valence_band_of_its_spin_eV": 0.45}, "structure": {"cell": {"a": 6.727, "b": 6.567, "c": 5.638}, "sites": [["Ir", "2a", 0, 0, 0], ["N", "2c", 0.5, 0, 0.5], ["O", "4j", 0, 0.3302, 0.5], ["F", "4i", 0, 0.2816, 0], ["F", "8o", 0.1938, 0, 0.247]], "relaxed_in": "r²SCAN+rVV10", "starting_structure": "a calculated one, made by putting other elements into a structure from the Materials Project or the Crystallography Open Database and relaxing it with the learned potential PET-OMat"}, "ground_state": {"method": "r²SCAN+rVV10", "program": "dft", "energy_above_hull_meV_per_atom": 0, "magnetic_order": "antiferromagnetic"}, "notes_on_the_results": {"notes": ["Electrons: 14.2 mₑ along b, 960 along a and 1100 along c, with a harmonic mean of 41.4. Their density-of-states mass, with all bands and valleys, is 34.2 mₑ. At the edge's own wavevector, the next band of its spin lies 0.02 eV higher. Among the states within 0.1 eV of the edge, that vertical distance falls to zero.", "Holes: 39.1 mₑ along c, 83 along a and 210 along b, with a harmonic mean of 71. Their density-of-states mass, with all bands and valleys, is 27.7 mₑ. At the edge's own wavevector, the next band of its spin lies 0.52 eV lower. Among the states within 0.1 eV of the edge, that vertical distance falls to about 0.45 eV.", "The gap of these bands, 0.51 eV, is well under HSE06's, 2.08, so their edges may be other states than the real ones, or have other shapes.", "The magnetic cell is twice as large as the crystal's primitive cell. That folds the bands, so the next band can be the same one, brought from another wavevector.", "The remaining notes are on the crystal's structure and ground state.", "By the formula's charges, its Ir has four 5d electrons, and in an octahedron spin–orbit coupling usually leaves such an ion with no moment (J = 0). So the real crystal may well have no moments on Ir, and no order of them. In our tests K₂OsBr₆ and Ba₂YIrO₆ kept their moments even with the coupling, though both are really non-magnetic (Warzanowski et al., doi:10.1103/PhysRevB.108.125120, 2023; and Hammerath et al., arXiv:1707.06027, 2017)."], "on_the_method": {"known_error": "We have no test on magnets or on crystals of molecules or on bands as narrow as its electrons' and holes', whose masses depend strongly on the functional, and whose real carriers often hop as small polarons."}}, "run_times": {"this_property": ["r²SCAN+rVV10 single point with band energies, 4 runs (20 atoms, 144 k-points, spin-polarised): from 11 s (bands at 36 k-points) to 66 s (bands at 320 k-points) on 16 vCPUs (Intel Xeon), summing to 2.5 min.", "BoltzTraP2, band interpolation and Boltzmann transport (20 atoms, 8 bands, 48 irreducible k-points): 6 s on 4 vCPUs (AMD EPYC).", "Together these used 40 vCPU-minutes."]}}